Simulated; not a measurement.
{"formula": "Ba2ScRuO6", "space_group": "Fm-3m", "property": "magnetic ground state among collinear orders", "method": {"name": "r²SCAN", "program": "dft", "known_error": "On insulators without a U in our tests, it told rightly whether a magnet has a net moment or is an antiferromagnet in 124 of 135, missed measured ordered moments by 0.4 μB on average, and gave an order to 9 of 22 that really have none. Its competing phases and elements may have used one too. Put on one zero, their energies agreed within 0.13 meV per atom in nine of ten, but about one magnetic run in fifty ended in another state."}, "notes": ["The moments are spins alone, and a site's is that within a sphere whose radius is about 0.4 of its atom's shortest bond. That holds only a third to three quarters of a 4d or 5d ion's spin."], "caution": "Some of these results are doubtful; see the notes after them.", "values": {"magnetic_order": "antiferromagnetic", "kind_of_order_is_decided_in_this_method": true, "net_moment_μB_per_formula_unit": 0.0, "site_moments_μB": {"Ru": [1.53, -1.53], "O": [0.12, -0.12]}, "list_of_orders": [{"order": "the ground state's order (spins opposed in 2/3 of the Ru–Ru pairs at 5.76 Å)", "energy_meV_per_magnetic_atom": -60}, {"order": "spins opposed in half of the Ru–Ru pairs at 5.76 Å", "energy_meV_per_magnetic_atom": -47}, {"order": "parallel spins", "energy_meV_per_magnetic_atom": 0}, {"order": "no moments", "energy_meV_per_magnetic_atom": 791}]}, "structure": {"cell": {"a": 8.138}, "sites": [["Ba", "8c", 0.25, 0.25, 0.25], ["Sc", "4a", 0, 0, 0], ["Ru", "4b", 0.5, 0.5, 0.5], ["O", "24e", 0.2587, 0, 0]], "relaxed_in": "r²SCAN", "starting_structure": "a calculated one from the Alexandria database"}, "ground_state": {"method": "r²SCAN", "program": "dft", "energy_above_hull_meV_per_atom": 0}, "notes_on_the_results": {"notes": ["By their coarse meshes of k-points, the list's energies can be several meV off.", "Spins are opposed in 2/3 of the Ru–Ru pairs at 5.75 Å and in none at 8.14 Å. The spins form alternating (100) layers, 4.1 Å apart.", "This is the lowest state found from four collinear starts. The list's distances and energies, per Ru, are from rougher runs with fewer k-points, on the structure relaxed from parallel spins. With the two compared states relaxed and with the full k-points, this state lies 60 meV per Ru below parallel spins. In the list, the state at +791 is a metal.", "Without a U, the gap in r²SCAN of a compound with moments on an open d shell can be several times too narrow.", "The ground state leaves out spin–orbit coupling, which is strong on Ru, and can change or remove the moments, and with them the order and any gap."]}}